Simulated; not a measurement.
{"material": "amorphous SiO₂/largely crystalline HfO₂ with an oxide layer of 50% Gd and 50% Ta", "family": "dipole layers between amorphous silica and largely crystalline hafnia", "design": {"dopant": "Gd", "codopant": "Ta", "share": 50}, "added_cations_1e14_per_cm2": {"Gd": 3.63, "Ta": 3.63}, "method": "Learned potentials made this structure. NEP89 quenched the two films, and PET-MAD relaxed them, and then, with every mass set to 25 u, melted the middle of the stack at 5000 K, held it at 3200 K for 4.5 ps, cooled it to 1400 K in 9 ps and then to 100 K, and relaxed it. r²SCAN in VASP at 420 eV (PAW, Γ point, dipole correction) then relaxed it for up to 12 steps, towards 0.12 eV/Å. Atoms tagged 0 stayed where the potentials put them, and those tagged 2 moved as one body. A threshold shift is the vacuum step of a blank, which is the same stack with a layer of HfO₂, less this stack's. The learned potential is poor for open 4f shells, so it melted Y in place of Gd, and only the DFT relaxation tells the two apart. There Gd is trivalent, with its 4f electrons held in the core, so their levels are left out of the gap. Our DFT code has no PAW file of Eu, Gd or Yb with 4f in the core, so VASP calculated these cells. The undoped ones are our DFT code's.", "check_against_measurements": "This method missed its check: for six elements, differences between mean shifts were 0.32 V off, where 0.25 was allowed and predicting no change gives 0.44. That supports a large change's direction, and not its size. The other quantities are unchecked. Measured with Gd alone, in other stacks: about −0.35 V from a cap of unknown dose, though +0.11 V without the gate's silicon overlayer (Caraveo-Frescas et al., Applied Physics Letters, 2012).", "limits": "There is no silicon channel, gate metal or fixed charge, and the layer was put at the interface by hand. The potentials have no explicit long-range electrostatics. PET-MAD's energies favour large dipoles more than r²SCAN's do, so it probably exaggerates differences between layers. The slab's free faces can set its gap. The melt's height is fixed by an assumed volume for each oxide, which the added thickness mostly repeats.", "note": "This is one small glass. Its step scatters from glass to glass by 0.6 to 1.2 V, depending on the layer, so only the mean of many is a prediction. A state's shares are of its weight inside VASP's PAW spheres, and another division would give other shares.", "zero_of_the_shifts": "The blank only adds HfO₂ to HfO₂, which should shift nothing, yet its vacuum step lies 0.26 ± 0.05 V from that of the stack with no layer, for an unknown cause. So the zero of these shifts is unsure by about that much, and those from the blank were mostly more negative than the measured ones. This layer's mean shift is negative from the blank and positive from the stack with no layer, so the calculation doesn't show which way it moves a threshold.", "threshold_shift_of_all_cells_V": {"mean": -0.164, "standard_error": 0.07, "cells": 128, "mean_from_the_stack_with_no_layer": 0.1}, "r2SCAN": {"vacuum_step_hafnia_less_silica_eV": -1.374, "slab_gap_eV": 3.845, "highest_filled_state_shares": {"Si": 0.0, "O": 0.91, "Hf": 0.07, "Ta": 0.01, "Gd": 0.01}, "lowest_empty_state_shares": {"Si": 0.0, "O": 0.14, "Hf": 0.16, "Ta": 0.68, "Gd": 0.02}, "threshold_shift_V": -1.028, "largest_force_left_eV_per_angstrom": 0.107, "dopants": {"Gd": {"effective_coordination_number": 5.53, "oxygen_bond_angstrom": 2.282, "share_of_its_oxygens_on_Si": 0.42, "share_of_its_oxygens_on_Hf": 0.58}, "Ta": {"effective_coordination_number": 4.62, "oxygen_bond_angstrom": 1.917, "share_of_its_oxygens_on_Si": 0.11, "share_of_its_oxygens_on_Hf": 0.68}}, "Si_O_Si_bridges": 43, "oxygens_on_one_Si": 10, "O_O_bonds": 0}, "structure_from_the_learned_potentials": {"cell_angstrom": [10.5, 10.5, 29.0], "elements": "Si O O O O O Si Si Si O O Si O O O O Si O Si O O Si Si O O O Si O O Si O O Si Si O Si O Si O O Si Si Si O O O O O Si O O O O O O O O O Si O O O Si O Si O Si O O O Si O Hf Hf Hf O O O O O O O O O O O O Hf Hf Hf O O Hf Hf Hf O Hf Hf O Hf Hf O O O O O Hf O O O Hf Hf O Hf O O O Hf O Hf O O O O O O O O Hf O O O O O O Hf Hf Hf O Hf O O O O O Ta Ta O O O O Ta Ta O O Gd O O O O Gd Gd O O Gd O O O", "tags": "111000101110100101011000000101000111100011001001010100101011011010010101222211222112211111121122212121211122111121112212211112222212212122211122111111111111111111111111", "positions_angstrom": [[6.102, 6.176, 14.135], [7.596, 6.62, 13.731], [4.821, 10.179, 9.931], [1.648, 9.165, 5.396], [3.771, 7.743, 5.018], [7.476, 1.032, 5.659], [1.782, 5.379, 12.685], [8.667, 5.42, 8.072], [4.544, 3.954, 12.509], [2.339, 0.066, 10.439], [4.821, 3.115, 11.164], [5.131, 8.196, 5.805], [7.796, 1.212, 13.099], [7.151, 5.95, 7.952], [3.136, 3.356, 6.961], [6.118, 7.909, 11.478], [9.757, 3.975, 6.05], [8.269, 9.286, 12.254], [4.71, 3.02, 6.933], [0.778, 2.722, 10.846], [1.69, 4.371, 9.105], [0.182, 9.459, 6.012], [2.316, 7.725, 5.714], [6.136, 0.165, 7.681], [9.752, 8.157, 5.675], [8.655, 4.036, 7.238], [6.038, 0.501, 6.122], [3.671, 8.928, 12.034], [9.465, 2.635, 5.244], [0.489, 4.251, 10.212], [4.958, 1.707, 5.995], [1.26, 6.576, 5.295], [10.224, 6.617, 5.86], [3.504, 9.424, 10.433], [1.72, 6.893, 13.35], [5.889, 2.95, 9.909], [9.58, 5.852, 16.714], [5.891, 5.716, 6.963], [1.317, 1.88, 8.263], [0.708, 3.971, 6.767], [6.246, 0.103, 9.29], [5.158, 8.527, 12.655], [0.189, 0.71, 8.422], [9.818, 6.382, 7.431], [8.455, 7.227, 10.554], [0.458, 9.828, 7.588], [9.933, 0.17, 5.296], [6.844, 4.205, 10.088], [9.016, 1.282, 6.012], [9.51, 4.806, 9.569], [6.062, 6.858, 5.789], [10.424, 0.479, 9.998], [9.345, 1.273, 7.633], [4.539, 5.926, 7.855], [3.428, 7.993, 9.599], [2.402, 7.455, 7.324], [3.056, 2.447, 15.928], [9.585, 5.311, 5.122], [1.083, 1.054, 11.017], [0.794, 5.319, 11.394], [4.741, 8.423, 7.376], [6.649, 1.51, 9.991], [7.51, 10.134, 13.421], [5.104, 2.772, 8.478], [7.617, 8.502, 10.967], [5.697, 9.625, 5.299], [1.774, 3.389, 7.832], [6.817, 3.238, 14.992], [5.662, 4.224, 6.364], [0.472, 7.696, 18.17], [3.788, 7.325, 8.131], [7.348, 9.506, 9.725], [4.349, 4.453, 23.542], [7.849, 9.706, 23.56], [6.099, 1.789, 22.445], [7.849, 0.674, 22.168], [3.986, 4.892, 18.941], [4.98, 7.35, 13.794], [6.1, 8.411, 23.93], [4.35, 3.2, 21.957], [7.852, 8.455, 21.975], [6.446, 4.239, 19.172], [10.334, 8.038, 15.112], [6.097, 5.6, 23.975], [6.096, 0.354, 23.981], [1.402, 2.516, 18.141], [2.735, 9.931, 20.148], [2.866, 3.93, 17.496], [4.174, 8.383, 19.79], [0.249, 9.232, 16.726], [5.968, 7.415, 20.323], [4.349, 0.673, 22.16], [7.157, 10.486, 17.129], [0.624, 3.266, 19.84], [4.348, 9.707, 23.557], [0.848, 0.674, 22.161], [0.849, 4.454, 23.548], [7.865, 2.723, 19.581], [4.351, 8.453, 21.974], [7.824, 8.352, 19.73], [7.847, 4.453, 23.546], [1.005, 10.268, 18.292], [2.599, 0.357, 23.978], [4.337, 2.882, 13.714], [4.474, 7.335, 17.918], [9.567, 6.944, 20.231], [2.6, 7.043, 22.454], [9.595, 3.161, 23.921], [9.478, 9.478, 20.029], [7.94, 9.837, 14.936], [4.707, 3.281, 19.901], [0.816, 8.841, 19.883], [9.602, 8.413, 23.931], [5.779, 5.732, 17.873], [9.665, 1.978, 20.313], [1.1, 5.043, 18.852], [7.849, 5.928, 22.162], [9.598, 1.792, 22.449], [6.6, 9.666, 18.87], [9.6, 7.044, 22.456], [2.601, 5.602, 23.975], [2.587, 7.376, 20.288], [7.641, 6.799, 18.217], [9.266, 4.261, 19.266], [2.546, 2.256, 20.356], [2.6, 3.162, 23.913], [0.844, 3.201, 21.964], [9.6, 0.356, 23.982], [2.599, 1.79, 22.444], [7.848, 3.201, 21.96], [1.09, 10.411, 15.253], [9.599, 5.602, 23.976], [0.85, 5.926, 22.161], [2.464, 5.289, 16.293], [0.849, 8.452, 21.974], [1.912, 8.903, 14.175], [0.849, 9.708, 23.556], [6.1, 7.044, 22.454], [6.098, 3.159, 23.914], [2.646, 0.887, 18.748], [4.153, 2.187, 18.358], [5.661, 1.019, 16.108], [4.35, 5.926, 22.157], [2.599, 8.414, 23.928], [6.154, 1.934, 20.368], [4.987, 2.628, 15.552], [4.175, 8.729, 16.406], [1.25, 4.355, 13.835], [4.951, 4.099, 16.732], [3.289, 4.938, 12.27], [9.858, 2.416, 15.032], [9.936, 5.964, 18.573], [8.347, 2.73, 14.038], [3.819, 9.865, 17.81], [3.683, 9.583, 14.743], [7.847, 5.434, 11.509], [6.185, 6.087, 15.775], [8.798, 3.97, 12.801], [2.255, 8.004, 15.967], [8.822, 9.261, 17.228], [1.4, 2.073, 14.418], [0.826, 6.038, 15.337], [7.828, 1.665, 17.95], [6.028, 8.765, 16.28], [8.086, 7.595, 15.79], [5.784, 4.952, 13.027], [1.158, 0.803, 12.608], [5.91, 9.849, 13.192]]}, "structure_after_r2SCAN": {"cell_angstrom": [10.5, 10.5, 29.0], "elements": "Si O O O O O Si Si Si O O Si O O O O Si O Si O O Si Si O O O Si O O Si O O Si Si O Si O Si O O Si Si Si O O O O O Si O O O O O O O O O Si O O O Si O Si O Si O O O Si O Hf Hf Hf O O O O O O O O O O O O Hf Hf Hf O O Hf Hf Hf O Hf Hf O Hf Hf O O O O O Hf O O O Hf Hf O Hf O O O Hf O Hf O O O O O O O O Hf O O O O O O Hf Hf Hf O Hf O O O O O Ta Ta O O O O Ta Ta O O Gd O O O O Gd Gd O O Gd O O O", "tags": "111000101110100101011000000101000111100011001001010100101011011010010101222211222112211111121122212121211122111121112212211112222212212122211122111111111111111111111111", "positions_angstrom": [[5.876, 6.097, 14.002], [7.375, 6.537, 13.596], [4.852, 10.199, 9.907], [1.648, 9.165, 5.396], [3.771, 7.743, 5.018], [7.476, 1.032, 5.659], [1.669, 5.429, 12.566], [8.667, 5.42, 8.072], [4.353, 3.91, 12.375], [2.353, 0.099, 10.282], [4.72, 3.043, 11.077], [5.131, 8.196, 5.805], [7.747, 1.197, 12.948], [7.151, 5.95, 7.952], [3.136, 3.356, 6.961], [6.091, 7.926, 11.413], [9.757, 3.975, 6.05], [8.237, 9.237, 12.267], [4.71, 3.02, 6.933], [0.772, 2.677, 10.897], [1.664, 4.332, 9.13], [0.182, 9.459, 6.012], [2.316, 7.725, 5.714], [6.136, 0.165, 7.681], [9.752, 8.157, 5.675], [8.655, 4.036, 7.238], [6.038, 0.501, 6.122], [3.634, 8.976, 11.941], [9.465, 2.635, 5.244], [0.422, 4.204, 10.19], [4.958, 1.707, 5.995], [1.26, 6.576, 5.295], [10.224, 6.617, 5.86], [3.515, 9.457, 10.349], [1.619, 6.965, 13.162], [5.863, 2.942, 9.897], [9.377, 5.548, 16.375], [5.891, 5.716, 6.963], [1.317, 1.88, 8.263], [0.708, 3.971, 6.767], [6.28, 0.126, 9.281], [5.1, 8.535, 12.576], [0.189, 0.71, 8.422], [9.818, 6.382, 7.431], [8.465, 7.244, 10.501], [0.458, 9.828, 7.588], [9.933, 0.17, 5.296], [6.762, 4.228, 10.077], [9.016, 1.282, 6.012], [9.464, 4.746, 9.525], [6.062, 6.858, 5.789], [10.399, 0.453, 9.986], [9.345, 1.273, 7.633], [4.539, 5.926, 7.855], [3.432, 8.002, 9.58], [2.402, 7.455, 7.324], [2.844, 2.375, 15.74], [9.585, 5.311, 5.122], [1.098, 0.998, 10.956], [0.626, 5.325, 11.327], [4.741, 8.423, 7.376], [6.676, 1.532, 9.981], [7.471, 10.146, 13.381], [5.104, 2.772, 8.478], [7.614, 8.503, 10.936], [5.697, 9.625, 5.299], [1.774, 3.389, 7.832], [6.594, 3.173, 14.806], [5.662, 4.224, 6.364], [0.212, 7.464, 17.744], [3.788, 7.325, 8.131], [7.385, 9.539, 9.718], [4.132, 4.16, 23.16], [7.632, 9.413, 23.178], [5.881, 1.496, 22.064], [7.632, 0.381, 21.786], [3.793, 4.737, 18.756], [4.809, 7.329, 13.666], [5.883, 8.118, 23.548], [4.133, 2.907, 21.576], [7.635, 8.162, 21.593], [6.257, 4.038, 18.933], [9.991, 7.933, 14.938], [5.879, 5.308, 23.593], [5.878, 0.062, 23.6], [1.175, 2.271, 17.804], [2.544, 9.682, 19.78], [2.633, 3.834, 17.31], [3.981, 8.166, 19.464], [-0.1, 9.19, 16.414], [5.748, 7.064, 19.897], [4.132, 0.38, 21.778], [6.91, 10.32, 16.89], [0.396, 2.989, 19.489], [4.131, 9.414, 23.175], [0.631, 0.381, 21.779], [0.631, 4.162, 23.166], [7.656, 2.525, 19.295], [4.134, 8.16, 21.592], [7.668, 8.182, 19.36], [7.63, 4.16, 23.164], [0.805, 10.023, 17.994], [2.381, 0.064, 23.596], [4.066, 2.854, 13.57], [4.249, 7.207, 17.604], [9.402, 6.707, 19.894], [2.383, 6.75, 22.073], [9.378, 2.868, 23.539], [9.326, 9.221, 19.744], [7.899, 9.964, 14.921], [4.536, 3.064, 19.578], [0.646, 8.56, 19.515], [9.384, 8.121, 23.549], [5.542, 5.587, 17.74], [9.44, 1.72, 19.955], [0.904, 4.77, 18.488], [7.632, 5.636, 21.78], [9.381, 1.499, 22.068], [6.319, 9.44, 18.638], [9.383, 6.751, 22.074], [2.383, 5.309, 23.593], [2.374, 7.141, 19.917], [7.517, 6.541, 17.943], [9.068, 4.025, 18.969], [2.291, 1.975, 20.011], [2.383, 2.869, 23.531], [0.627, 2.908, 21.582], [9.383, 0.064, 23.6], [2.382, 1.497, 22.062], [7.631, 2.908, 21.578], [0.833, 10.358, 15.018], [9.381, 5.309, 23.594], [0.633, 5.633, 21.78], [2.479, 5.237, 16.105], [0.632, 8.159, 21.592], [1.792, 9.033, 13.872], [0.632, 9.415, 23.174], [5.882, 6.751, 22.072], [5.88, 2.866, 23.533], [2.426, 0.674, 18.405], [3.905, 2.039, 18.05], [5.47, 0.897, 15.872], [4.133, 5.633, 21.775], [2.382, 8.121, 23.546], [5.942, 1.682, 20.007], [4.791, 2.534, 15.396], [3.997, 8.596, 16.097], [1.154, 4.418, 13.73], [4.79, 3.966, 16.605], [3.127, 4.917, 12.063], [9.72, 2.382, 14.952], [9.708, 5.714, 18.239], [8.207, 2.705, 13.963], [3.667, 9.774, 17.457], [3.529, 9.623, 14.498], [7.786, 5.456, 11.486], [5.925, 5.954, 15.622], [8.731, 3.936, 12.742], [2.051, 8.029, 15.649], [8.522, 9.028, 17.173], [1.253, 2.109, 14.232], [0.777, 6.099, 15.249], [7.622, 1.484, 17.662], [5.869, 8.642, 15.978], [7.905, 7.323, 15.695], [5.572, 4.906, 12.894], [1.207, 0.571, 12.515], [5.879, 9.815, 13.168]]}, "run_times": ["melt and quench of 2 cells with the learned potential PET-MAD, 64 runs (168 atoms): 2,312 to 5,656 s each on 4 vCPUs (AMD EPYC, Intel Xeon).", "r²SCAN relaxation in VASP, 128 runs (168 atoms): 1,260 to 5,704 s each on 16 vCPUs (AMD EPYC, Intel Xeon).", "HSE06 single point in VASP, 4 runs (168 atoms): 2,047 to 4,325 s each on 16 vCPUs (AMD EPYC)."]}